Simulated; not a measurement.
{"formula": "LiZnSb", "space_group": "P6_3mc", "property": "Bader charges", "method": {"name": "r²SCAN, with Bader's analysis of the density", "program": "our DFT code", "known_error": "In our tests on over 100 crystals, our DFT code's and VASP's mean charges of an element differed by 0.01 e in the median, and by about 0.3 e at most, in perchlorates, where our DFT code's match a calculation with all the electrons."}, "notes": ["A Bader charge is not an oxidation state: in a salt it's usually smaller, and in an alloy it also counts how the atoms share the space.", "Our own script averages the atoms' charges, and gives any maximum of the density on a bond between two like atoms of a non-metal or metalloid to those atoms.", "The values leave out spin–orbit coupling.", "The remaining notes are on the crystal's structure and ground state.", "With spin–orbit coupling a gap in r²SCAN is usually too narrow, so it needn't be nearer the real one than the gap without."], "caution": "The crystal's structure or ground state is in some doubt; see the notes after the results.", "values": {"mean_charges_e": {"Li": 0.89, "Zn": 0.12, "Sb": -1.01}, "mean_basin_volumes_Å3": {"Li": 4.0, "Zn": 18.6, "Sb": 38.0}}, "structure": {"cell": {"a": 4.42, "c": 7.171}, "sites": [["Li", "2a", 0, 0, 0], ["Zn", "2b", "1/3", "2/3", 0.167], ["Sb", "2b", "1/3", "2/3", 0.7844]], "relaxed_in": "r²SCAN", "starting_structure": "a calculated one from the Materials Project"}, "ground_state": {"method": "r²SCAN", "program": "our DFT code", "energy_above_hull_meV_per_atom": 0, "magnetic_order": "none"}, "notes_on_the_results": {"notes": ["The remaining notes are on the crystal's structure and ground state.", "Without spin–orbit coupling, a narrow gap in r²SCAN of a compound of Sb, Te, Hg or Tl can be too wide as well as too narrow."]}, "run_times": {"this_property": ["Our DFT code, r²SCAN single point with Bader charges (6 atoms, 486 k-points): 10 s on 4 vCPUs (AMD EPYC)."]}}